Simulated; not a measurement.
{"formula": "Zr2CuSb", "space_group": "P2_1/m", "property": "plasma frequency and Fermi velocity", "method": {"name": "r²SCAN", "program": "The DFT code and BoltzTraP2 26.3.1", "known_error": "In our tests on 28 metals, its plasma frequencies missed the measured ones by 13% in the median and were mostly too high, most of all in the magnets Fe and FeSn, at 1.7 and 2.6 times the measured."}, "notes": ["BoltzTraP2 interpolated the bands from 944 irreducible k-points. The sums over the Fermi surface are at 300 K, without spin–orbit coupling. The plasma frequency is Drude's, unscreened. All electrons are taken to have one mean free path λ, which isn't calculated. Correlations that make electrons heavier are left out."], "values": {"plasma_frequency_eV": 3.39, "rms_fermi_velocity_1e5_m_per_s": 3.54, "resistivity_times_mean_free_path_1e-16_ohm_m2": 15.8, "lowest_plasma_frequency_eV": 2.39, "highest_plasma_frequency_eV": 4.49, "resistivity_times_mean_free_path_along_best_axis_1e-16_ohm_m2": 8.99, "resistivity_times_mean_free_path_along_worst_axis_1e-16_ohm_m2": 31.6}, "structure": {"cell": {"a": 5.622, "b": 3.892, "c": 7.893, "beta": 110.84}, "sites": [["Zr", "2e", 0.1879, 0.25, 0.437], ["Zr", "2e", 0.2149, 0.25, 0.9174], ["Cu", "2e", 0.6658, 0.25, 0.289], ["Sb", "2e", 0.6574, 0.25, 0.7847]], "relaxed_in": "r²SCAN", "starting_structure": "a calculated one from the Alexandria database"}, "ground_state": {"method": "r²SCAN", "program": "dft", "energy_above_hull_meV_per_atom": 71, "magnetic_order": "none"}, "notes_on_the_results": {"notes": ["The plasma frequency is 4.49 eV along b, 2.94 at 5° from the normal to the bc plane and 2.39 at 5° from c, with a root mean square of 3.39. On their own k-mesh, these sums have 0.71 states per eV and atom at the Fermi level.", "The resistivity times λ is 8.99 × 10⁻¹⁶ Ω m² along b, 21.3 at 5° from the normal to the bc plane and 31.6 at 5° from c, with a harmonic mean of 15.8."]}, "run_times": {"this_property": ["r²SCAN single point with band energies, 5 runs (8 atoms, 270 k-points): from 8 s (bands at 144 k-points) to 14 s (bands at 944 k-points) on 16 vCPUs (AMD EPYC), summing to 54 s.", "BoltzTraP2, band interpolation and Boltzmann transport, 3 runs (8 atoms, 5 bands): from 3 s (144 irreducible k-points) to 6 s (944 irreducible k-points) on 4 vCPUs (Intel Xeon), summing to 12 s.", "Together these used 15 vCPU-minutes."]}}